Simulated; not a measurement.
{"formula": "K3SiF7", "space_group": "P4/mbm", "property": "lattice thermal conductivity", "of": {"temperature_K": 300}, "method": {"name": "harmonic phonons by finite displacements in r²SCAN", "program": "Our DFT code for the forces and phonopy 4.13 for the interpolation, with our own scripts for the force constants and sums", "known_error": "In our tests of r²SCAN, 11 of 136 crystals with a measured structure had an imaginary mode, and in 7 crystals whose lowest mode was at 20i to 73i cm⁻¹, VASP's lay within 9 cm⁻¹ of it."}, "notes": ["The remaining notes are on the crystal's structure and ground state.", "The gap of a halide in r²SCAN is typically 25 to 35% too narrow, by our tests."], "caution": "Some of these results are doubtful; see the notes after them.", "structure": {"cell": {"a": 7.623, "c": 5.521}, "sites": [["K", "2a", 0, 0, 0], ["K", "4h", 0.1919, 0.6919, 0.5], ["Si", "2d", 0, 0.5, 0], ["F", "2b", 0, 0, 0.5], ["F", "4g", 0.1567, 0.6567, 0], ["F", "8k", 0.3899, 0.8899, 0.2191]], "relaxed_in": "r²SCAN", "starting_structure": "a calculated one from the Materials Project"}, "values": {"conductivity_W_per_m_K": null}, "ground_state": {"method": "r²SCAN", "program": "our DFT code", "energy_above_hull_meV_per_atom": 0, "magnetic_order": "none"}, "notes_on_the_results": {"notes": ["No conductivity was calculated, since the Boltzmann equation needs every phonon to be real.", "There are imaginary modes at 4 of the 6 wavevectors that were calculated. The lowest calculated mode is 43i cm⁻¹ at M. It has 71% of its kinetic energy on F and 29% on K, and moves the atoms mostly perpendicular to c. F moves furthest. So the crystal would distort at 0 K, unless zero-point motion prevents it. Heat can make such a structure stable, which harmonic phonons can't show."]}, "run_times": {"this_property": ["Our DFT code, r²SCAN single point, 15 runs (22 atoms, 32 k-points): 14 to 22 s each on 4 vCPUs (AMD EPYC), summing to 4.9 min.", "Our DFT code, r²SCAN single point, 38 runs (44 atoms, 16 k-points): 11 to 18 s each on 16 vCPUs (AMD EPYC), summing to 8.8 min.", "Our DFT code, r²SCAN DFPT permittivity and Born charges with their ground state (22 atoms, 36 k-points, further k-points of its own for the field's response): 10 s on 16 vCPUs (AMD EPYC).", "phonopy, phonon spectrum and thermal properties from given force constants (22 atoms): 4 s on 4 vCPUs (AMD EPYC).", "phonopy, phonon density of states from given force constants (22 atoms): 2 s on 4 vCPUs (AMD EPYC).", "Together these used 2.7 vCPU-hours."]}}